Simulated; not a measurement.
{"formula": "WNi2RhPt", "space_group": "P2_1/m", "property": "orbital make-up of the electronic states", "method": {"name": "r²SCAN, with Löwdin's projections of the states", "program": "our DFT code", "known_error": "In our tests on 61 crystals, our DFT code and VASP agreed within 0.05 eV on a centre and 1 point on a share nine times in ten, but another choice of orbitals often changes a share by 10 to 60% of itself, and typically moves a centre by 0.1 eV, or by 0.3 for an early metal's d and 0.7 for a metal's p."}, "notes": ["Our DFT code projects the states on free atoms' orbitals, made orthogonal by Löwdin's method, and our own script averages over energy, so counts and shares are approximate.", "A shell's centre is the mean energy of the middle 80% of its filled states, over all its element's atoms, and its marks are the means around their 10% and 90% points. Its count includes its share of the bonds, so a formally empty shell has one too.", "Energies are from the Fermi level, and states are counted down to −12 eV, or −17 for W 5d. A shell may have gaps between its marks, so its centre is a mean and needn't be a level. Weight in a distant band can pull a mark far out, and the centre too.", "Densities of states are of both spins, and are converged to about 5%, except beside narrow peaks and in dips. Those at the Fermi level are averaged over about 0.1 eV, so beside a steep edge they take in its tail.", "The rest of the states lies in shells that aren't named, such as most elements' outer s, or in no orbital, as between the atoms. Most metals' empty p shells aren't projected on, so their neighbours' counts and shares take in part of that weight.", "These states are calculated without spin–orbit coupling, which would split Pt 5d and W 5d."], "structure": {"cell": {"a": 4.586, "b": 4.294, "c": 7.024, "beta": 108.41}, "sites": [["W", "2e", 0.0637, 0.25, 0.3156], ["Ni", "2e", 0.261, 0.25, 0.6823], ["Ni", "2e", 0.6666, 0.25, 0.5021], ["Rh", "2e", 0.4886, 0.25, 0.1202], ["Pt", "2e", 0.8668, 0.25, 0.8875]], "relaxed_in": "r²SCAN", "starting_structure": "a calculated one from the Alexandria database"}, "values": {"filled_shells": {"W 5d": {"electrons_per_atom": 4.9, "centre_eV": -3.58, "lower_mark_eV": -6.1, "upper_mark_eV": -1.0}, "Ni 3d": {"electrons_per_atom": 8.8, "centre_eV": -2.16, "lower_mark_eV": -4.2, "upper_mark_eV": -0.7}, "Rh 4d": {"electrons_per_atom": 8.3, "centre_eV": -3.03, "lower_mark_eV": -5.7, "upper_mark_eV": -0.7}, "Pt 5d": {"electrons_per_atom": 8.9, "centre_eV": -4.26, "lower_mark_eV": -6.4, "upper_mark_eV": -1.3}}, "states_at_the_fermi_level_per_eV_per_atom": 0.71, "mean_states_per_eV_per_atom_in_ranges_from_the_fermi_level": {"−1.5 to 0 eV": 1.26, "−0.3 to 0 eV": 0.77, "0 to 0.3 eV": 0.78, "0 to 1.5 eV": 0.69}, "shares_at_the_fermi_level_percent": {"Ni 3d": 30, "Rh 4d": 27, "W 5d": 17, "Pt 5d": 12, "the rest": 13}, "states_at_the_fermi_level_per_eV_per_atom_of_its_element": {"W 5d": 0.61, "Ni 3d": 0.54, "Rh 4d": 0.97, "Pt 5d": 0.44}}, "ground_state": {"method": "r²SCAN", "program": "our DFT code", "energy_above_hull_meV_per_atom": 68, "magnetic_order": "none"}, "notes_on_the_results": {"notes": ["Within 1.5 eV of the Fermi level the density of states, per eV and atom and averaged over about 0.1 eV, is highest (1.85) at −1.40 eV. Within 1.5 eV of the Fermi level it is lowest (0.48) at +0.80 eV."]}, "run_times": {"this_property": ["Our DFT code, r²SCAN single point with density of states (10 atoms, 384 k-points, 2,250-point k-mesh for the density of states): 30 s on 16 vCPUs (AMD EPYC)."]}}